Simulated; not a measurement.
{"formula": "ZnGa2SiAs4", "space_group": "I-42m", "property": "quasiparticle band gap", "method": {"name": "G₀W₀ from r²SCAN, without phonons or spin–orbit coupling, but for the values that name the coupling", "program": "dft", "known_error": "In our tests on 44 semiconductors without heavy atoms, none an oxide, G₀W₀ from r²SCAN missed the measured band gap by 0.15 eV on average, and was more often too wide."}, "notes": ["Those differ slightly, which adds to the error of any difference between the runs, and can by itself fail a check.", "For the gap with spin–orbit coupling, each band edge is moved as the coupling moves it in r²SCAN.", "The DFT code gives the quasiparticle levels, and our own scripts extrapolate them in plane waves and k-points and interpolate them onto a denser mesh of k-points."], "structure": {"cell": {"a": 5.637, "c": 11.126}, "sites": [["Zn", "2a", 0, 0, 0], ["Ga", "4d", 0, 0.5, 0.25], ["Si", "2b", 0, 0, 0.5], ["As", "8i", 0.2435, 0.2435, 0.3781]], "relaxed_in": "r²SCAN", "starting_structure": "a calculated one from the Alexandria database"}, "values": {"band_gap_eV": 1.8, "gap_type": "direct", "valence_top_at": "Γ", "conduction_bottom_at": "Γ", "least_direct_gap_eV": 1.8, "numerical_error_eV": 0.07, "quasiparticle_weight_at_valence_top": 0.78, "quasiparticle_weight_at_conduction_bottom": 0.79, "gap_between_the_same_states_in_r²SCAN_eV": 1.28, "gap_between_the_same_states_with_bare_exchange_eV": 6.6, "band_gap_with_spin_orbit_eV": 1.72, "least_direct_gap_with_spin_orbit_eV": 1.72}, "ground_state": {"method": "r²SCAN", "program": "dft", "energy_above_hull_meV_per_atom": 1, "band_gap_eV": 1.28, "magnetic_order": "none"}, "notes_on_the_results": {"notes": ["On 75 k-points, with the screening and the empty bands cut off at 100 eV, G₀W₀'s gap is an unconverged 1.88 eV. Extrapolating the mesh, from 32 and 75 points, changes that by +0.04 eV. Extrapolating the basis, by runs with harder PAW files and cutoffs of up to 260 eV on a coarser mesh, and by a remainder that is fitted to higher cutoffs in small cells, changes it by −0.12 eV. The numerical error is about ±0.07 eV, mostly from the basis."]}, "run_times": {"this_property": ["G₀W₀@r²SCAN quasiparticle energies with their ground state, 2 runs (8 atoms, 452 bands, 100 eV screening cutoff): 11 s (4 k-points) and 35 s (32 k-points) on 4 vCPUs (AMD EPYC).", "G₀W₀@r²SCAN quasiparticle energies with their ground state (8 atoms, 75 k-points, 452 bands, 100 eV screening cutoff): 26 s on 16 vCPUs (AMD EPYC).", "G₀W₀@r²SCAN quasiparticle energies with their ground state, 2 runs (8 atoms, 4 k-points): 86 s (495 bands, 105 eV screening cutoff) and 5.3 min (914 bands, 165 eV screening cutoff) on 4 vCPUs (AMD EPYC).", "G₀W₀@r²SCAN quasiparticle energies with their ground state (8 atoms, 4 k-points, 1,746 bands, 260 eV screening cutoff): 4.8 min on 16 vCPUs (AMD EPYC).", "r²SCAN single point with band energies (8 atoms, 75 k-points, bands at 15 k-points): 12 s on 4 vCPUs (AMD EPYC).", "r²SCAN+SOC single point with band energies (8 atoms, 75 k-points, with a search for the band edges over many further k-points): 16 s on 16 vCPUs (AMD EPYC).", "Together these used 2.0 vCPU-hours."]}}